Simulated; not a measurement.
{"formula": "SrRh2O4", "space_group": "Pnma", "property": "refractive index and optical absorption", "method": {"name": "r²SCAN by independent particles, moved to HSE06's gap, without excitons, local fields, phonons or spin–orbit coupling", "program": "dft"}, "notes": ["The onsets share the error of HSE06's gap. In our tests on 13 compounds of Ru, Rh or Os without moments, to which it gave under 2.3 eV, HSE06's gap was always wider than the measured one, by 0.35 eV on average."], "caution": "Some of these results are doubtful; see the notes after them.", "values": {"refractive_index_at_long_wavelengths": 2.56, "electronic_permittivity": 6.58, "refractive_index_at_589_nm": 2.74, "refractive_index_at_589_nm_by_polarisation": {"along a": 2.71, "along b": 2.78, "along c": 2.73}, "birefringence_at_long_wavelengths": 0.077, "birefringence_at_589_nm": 0.068, "abbe_number": null, "onset_of_direct_absorption_at_1_per_μm_eV": 2.88, "onset_above_band_gap_eV": 0.4, "onset_of_direct_absorption_at_10_per_μm_eV": 3.19, "direct_absorption_at_589_nm_per_μm": 0, "efficiency_of_an_ideal_solar_cell_0.5_μm_thick_by_direct_absorption_percent": 7.3}, "structure": {"cell": {"a": 9.256, "b": 3.168, "c": 10.967}, "sites": [["Sr", "4c", 0.2369, 0.25, 0.1612], ["Rh", "4c", 0.0557, 0.25, 0.3868], ["Rh", "4c", 0.087, 0.25, 0.9015], ["O", "4c", 0.08, 0.25, 0.5728], ["O", "4c", 0.3058, 0.25, 0.842], ["O", "4c", 0.385, 0.25, 0.5212], ["O", "4c", 0.4657, 0.25, 0.2892]], "relaxed_in": "r²SCAN", "starting_structure": "a calculated one from the Alexandria database"}, "ground_state": {"method": "r²SCAN", "program": "dft", "energy_above_hull_meV_per_atom": 0, "magnetic_order": "none"}, "notes_on_the_results": {"notes": ["The shift to HSE06's gap, of 1.52 eV, is probably set by d or f levels. It would then be false for the other transitions, and this spectrum far from the real one.", "Every transition is moved up by 1.52 eV, which makes the least direct gap 2.48 eV, as in HSE06. That is also its band gap.", "The transition across r²SCAN's least direct gap, at Γ, is weak: its Kane energy 2|p|²/m is 0.02 eV, as a mean over polarisations (0.00 along a, 0.00 along b and 0.05 along c). The first transition at that point whose mean Kane energy is 1 eV or more lies 2.60 eV higher.", "Direct absorption that is under 1 per μm, but can still matter in a thick piece, begins at the least direct gap of 2.48 eV.", "Some polarisation reaches 1 per μm at 2.74 eV, and at 2.93 eV all of them do, a spread of 0.19 eV. By axis, it is first reached at 2.74 eV along a, 2.93 eV along b and 2.82 eV along c.", "Up to 9 eV, the mean ε₂, smoothed by 0.1 eV, has peaks of 6.9 at 4.3 eV and 9.7 at 7.1 eV.", "The mean index rises by 0.1784 from 656 to 486 nm, for an Abbe number of 9.7, which doesn't count, since the crystal absorbs at or near those wavelengths.", "Sunlight (AM1.5G) offers 6.5 mA/cm² above the band gap of 2.48 eV, of which a film 500 nm thick on a mirror, with no reflection at its front, absorbs 3.7. With only the radiative loss of a perfect absorber with that gap, a film's efficiency would be 7.3%. That is as uncertain as the absorption near the edge.", "The shift exceeds the gap that it corrects, so the strength of the absorption near the edge is uncertain.", "The remaining notes are on the crystal's structure and ground state.", "In our tests on compounds of Rh, Ir, Pd, Pt or Au with oxygen or a halogen, so narrow a gap in r²SCAN was typically 45 to 65% narrower than HSE06's, which may itself be too wide."], "on_the_method": {"known_error": "In our test on pyrite, in which so large a shift was set by d levels, this method put the edge of absorption over 1 eV too high."}}, "run_times": {"this_property": ["HSE06 single point with band energies (28 atoms, 48 k-points, bands at 2 k-points): 68 s on 16 vCPUs (AMD EPYC).", "r²SCAN single point with independent-particle optics (28 atoms, 108 k-points, 54-point k-mesh for the optics, 270 bands, k·p interpolation between the k-points): 58 s on 16 vCPUs (AMD EPYC).", "r²SCAN single point with independent-particle optics (28 atoms, 108 k-points, 1 k-point for the optics, 95 empty bands): 22 s on 16 vCPUs (AMD EPYC).", "Together these used 39 vCPU-minutes."]}}